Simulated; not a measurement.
{"fragment": "Ti(CH3NCH2)(N(CH3)2)3", "formula": "TiC8H23N4", "face": "C54-TiSi₂(111)", "about": "Part of a network of reactions for the thermal atomic layer deposition of TiSi2 on itself. The slab was cut from the crystal at rev-vdW-DF2's lattice (a = 4.805, b = 8.267, c = 8.541 Å), and is 6.9 Å thick, with its lowest 42% of atoms held and Si outermost. In rev-vdW-DF2 it had the lowest surface energy of 26 endings of 9 low-index faces that aren't polar, each in its smallest cell, at chemical potentials midway between those of the film's equilibria with its two neighbouring solids. In rev-vdW-DF2's tests of this slab with Cl, CO and an adatom, a finer k-mesh than the energies' moved an energy of adsorption by up to 0.01 eV (1.1%), a wider cell (where the site was the same) by 0.006 eV (0.5%), and more held layers by 0.04 eV (3.5%), where the percentages are of those energies' mean size. The film is taken to be this form of the crystal, though it may grow in another, or be amorphous.", "method": "Plane-wave PAW DFT. rev-vdW-DF2 made the structures and vibrations, from starts that learned potentials proposed, and r²SCAN+rVV10, optB88-vdW and RPBE are single points on those structures. optB88-vdW is close kin to rev-vdW-DF2, so their agreement shows little, and RPBE has no dispersion, so it binds large fragments too weakly. A star marks what is adsorbed. Each fragment is alone in its cell on a clean face, where a film that grows is crowded and rough. Energies are electronic, with no zero-point energy unless they say so. The slab is Ti32Si64, with its lowest 40 atoms held, in a cell of 1.82 nm² by 25 Å, with a dipole correction. Its k-mesh is 2×2 shifted for structures and 2×2 shifted for energies, which are extrapolated from a Gaussian smearing of 0.2 eV. Each energy had a search for lower electronic states. rev-vdW-DF2's also tested for a magnet, and the other methods have spin only where it found one. Free molecules and solids were relaxed in rev-vdW-DF2 too, in cells and meshes of their own, and each method has one cutoff for them and the slab. Atoms count as bonded within 1.22 times the sum of their covalent radii plus 0.1 Å, and hollows of different stacking aren't told apart. Wavenumbers are with the slab held still, so by the reduced mass the stretch of a bond to one of its atoms is too low, by up to about half where that atom is much the lighter.", "search": "The learned potential PET-MAD relaxed 112 starts, which were made by docking it at random sites. It then tried 96 changes to the lowest. Another learned potential relaxed 144 more starts. DFT relaxed 4 of the proposed structures.", "known_errors": ["Against 9 binding energies of H, O and small molecules on Ru, Rh and Ir, derived from measurements, the mean absolute error was 0.33 eV (29% of the mean size) in rev-vdW-DF2, 0.49 (43%) in r²SCAN+rVV10, 0.33 (29%) in optB88-vdW and 0.29 (25%) in RPBE. In rev-vdW-DF2, all of them were too strong. RPBE's error is mostly that of NH₃ and two alkanes, which it binds too weakly or not at all. In rev-vdW-DF2, 7 differences between them of over 0.2 eV (0.61 on average) were 25% off, and 100% had the right sign. So rev-vdW-DF2 missed our pass mark (0.2 eV and 25%, with differences under 50% off and 85% right in sign). Trends between faces are barely tested. No measured case had a halogen, a precursor or a large ligand, or was on Mo or a compound.", "In all 26 whole reactions that were checked against tabulated enthalpies (of metal halides, carbonyls and RuO₄), all four methods put the way from the gaseous precursor to the film too far uphill, by a mean 1.6 to 1.9 eV a molecule (47% to 57% of the mean size). Their spread doesn't show this error, and how it's shared among the steps is unknown.", "A random 75 early fragments were searched again, about three times as hard and from another seed. In rev-vdW-DF2 that found a state over 0.1 eV lower (3% of a mean formation energy) in 6 of them, by at most 0.8 eV. The larger ones among them had had about 50 to 65 starts on PET-MAD, where later ones have 112."], "first_starts_that_became_something_else_on_PET-MAD": {"Ti(CH3NCH2)(N(CH3)2)2* + N(CH3)2*": 15, "Ti(N(CH3)2)3* + CH3NCH2*": 3, "Ti(CH3NCH2)(N(CH3)2)* + 2 N(CH3)2*": 1, "Ti(CH3N(CH3)CH2NCH3)(N(CH3)2)2*": 1}, "formation_energy_eV": {"reaction": "Ti(solid) + 8 CH4(g) + 4 NH3(g) → Ti(CH3NCH2)(N(CH3)2)3* + 10.5 H2(g)", "rev-vdW-DF2": 4.51, "r²SCAN+rVV10": 5.3, "optB88-vdW": 4.03, "RPBE": 8.7, "range": "4.67 eV, 83% of their mean size (1.27 eV without RPBE)", "signs": "agree"}, "in_rev-vdW-DF2": {"bonded": "Ti to 3 Si and 1 Ti; C to 1 Si; N to 1 Si (×2)", "bonds_to_the_slab_Å": {"Ti1–Si(s)": [2.89, 3.07, 3.12], "Ti1–Ti(s)": [3.08], "C2–Si(s)": [2.01], "N23–Si(s)": [1.86], "N32–Si(s)": [1.86]}, "own_bonds_Å": {"Ti1–N5": 1.88, "C2–N5": 1.45, "N5–C6": 1.44, "Ti1–N14": 1.92, "C10–N14": 1.45, "N14–C15": 1.45, "Ti1–N23": 2.31, "C19–N23": 1.48, "N23–C24": 1.48, "Ti1–N32": 2.31, "C28–N32": 1.48, "N32–C33": 1.48}, "bader_charge_e": -1.19, "bader_charges_e": {"Ti1": 1.73, "C2": -0.28, "N5": -1.09, "C6": 0.35, "C10": 0.33, "N14": -1.09, "C15": 0.34, "C19": 0.31, "N23": -1.38, "C24": 0.31, "C28": 0.3, "N32": -1.38, "C33": 0.3}, "work_function_eV": {"clean": 4.68, "with_it": 3.65}, "d_band_centre_of_the_bonded_atoms_when_clean_eV": 1.13, "largest_move_of_a_slab_atom_Å": 0.69, "poses_and_their_eV_above_it_on_the_structures_mesh": [["Ti to 3 Si and 1 Ti; C to 1 Si; N to 1 Si (×2)", 0.0], ["Ti to 2 Si and 1 Ti; C to 1 Si; N to 1 Si (×2)", 0.1], ["Ti to 3 Si; C to 1 Si; N to 1 Si (×2)", 0.36]], "structure_Å": "Ti1 0.00 0.00 2.09; C2 0.80 -2.56 2.00; H3 1.83 -2.93 2.15; H4 0.15 -3.47 2.12; N5 0.49 -1.57 3.00; C6 0.67 -2.06 4.35; H7 -0.05 -2.87 4.58; H8 0.53 -1.26 5.09; H9 1.69 -2.48 4.48; C10 -0.76 2.86 2.79; H11 -0.55 3.02 1.72; H12 -0.13 3.57 3.37; H13 -1.82 3.14 2.96; N14 -0.50 1.49 3.18; C15 -0.72 1.30 4.60; H16 0.05 1.82 5.20; H17 -0.72 0.23 4.87; H18 -1.71 1.71 4.90; C19 -3.19 0.19 2.68; H20 -4.21 -0.11 2.41; H21 -3.09 0.15 3.78; H22 -3.04 1.23 2.35; N23 -2.20 -0.70 2.06; C24 -2.46 -2.08 2.51; H25 -3.52 -2.36 2.33; H26 -2.26 -2.17 3.59; H27 -1.83 -2.80 1.97; C28 2.45 2.03 2.71; H29 1.82 2.82 2.28; H30 3.51 2.32 2.59; H31 2.22 1.94 3.79; N32 2.19 0.74 2.03; C33 3.18 -0.25 2.52; H34 4.21 0.14 2.39; H35 3.10 -1.19 1.94; H36 3.00 -0.47 3.58; Ti(s) 0.04 0.06 -1.00; Si(s) 0.71 -2.22 0.02; Si(s) 2.22 0.94 0.19; Si(s) -2.15 -0.49 0.21"}, "run_times": ["a search for a fragment's poses with the learned potential PET-MAD (132 atoms): 1,254 s on 16 vCPUs (AMD EPYC).", "relaxations with a learned potential, and not DFT (132 atoms): 39 s on one shared H100.", "rev-vdW-DF2 relaxation of a slab, 5 runs (96 to 132 atoms): 48 to 692 s each on 16 vCPUs (AMD EPYC).", "rev-vdW-DF2 single point on a slab, with a search for lower electronic states, 4 runs (96 to 132 atoms): 31 to 298 s each on 16 vCPUs (AMD EPYC).", "r²SCAN+rVV10 single point on a slab, with a search for lower electronic states, 2 runs (96 to 132 atoms): 117 to 196 s each on 16 vCPUs (AMD EPYC).", "optB88-vdW single point on a slab, with a search for lower electronic states, 2 runs (96 to 132 atoms): 30 to 57 s each on 16 vCPUs (AMD EPYC).", "RPBE single point on a slab, with a search for lower electronic states, 2 runs (96 to 132 atoms): 22 to 42 s each on 16 vCPUs (AMD EPYC).", "rev-vdW-DF2 force constants of an adsorbate by finite differences in the DFT code, 6 runs (132 atoms): 997 to 1,243 s each on 16 vCPUs (AMD EPYC)."]}